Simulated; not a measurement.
{"material": "amorphous Si₅₆La₃₆Al₈ oxide", "nominal_atomic_percent": {"Al": 2.88, "La": 12.95, "O": 64.03, "Si": 20.14}, "how_its_cells_were_made": "The learned potential PET-MAD-S 1.6 cooled 6 melts of about 100 atoms (starting temperature 3800 to 4200 K) at 83 to 93 K/ps, with its pressure corrected to DFT's, to 45% of their starting temperature, and then to 300 K in a few ps. VASP, in r²SCAN+rVV10 without spin, then relaxed each glass's atoms and volume at 0 K. Springs kept the hot anions from pairing. So fast a quench leaves more disorder than a real glass has, and the composition may really crystallise or unmix.", "cell": "Number 5 of 6. One cell's values scatter about the glass's.", "atoms_in_the_cell": {"Al": 3, "La": 13, "O": 66, "Si": 21}, "structure": {"method": "A learned potential's quench, last relaxed in r²SCAN+rVV10 by our DFT code.", "cubic_cell_side_angstrom": 11.355, "positions_angstrom": {"Al": [[6.84, 7.77, 7.87], [10.12, 2.14, 10.97], [10.93, 7.82, 10.44]], "La": [[10.26, 8.15, 2.3], [5.13, 10.14, 9.84], [4.73, 8.65, 5.7], [0.77, 10.66, 0.58], [2.67, 6.82, 0.66], [7.32, 0.17, 5.49], [8.79, 4.57, 1.63], [1.09, 7.97, 6.07], [10.33, 0.69, 7.38], [3.97, 6.1, 8.38], [5.99, 2.24, 0.54], [2.31, 2.5, 9.92], [9.79, 5.45, 5.37]], "O": [[6.75, 3.31, 2.62], [5.31, 10.94, 6.66], [9.36, 8.21, 11.14], [9.38, 10.43, 5.93], [6.76, 4.29, 0.09], [6.05, 6.48, 6.93], [9.23, 1.51, 9.59], [2.73, 9.78, 10.67], [2.4, 2.25, 4.24], [10.2, 3.9, 11.0], [10.93, 6.21, 9.84], [8.07, 4.82, 6.64], [4.51, 1.71, 7.9], [5.45, 4.1, 7.24], [0.42, 5.56, 6.75], [0.63, 4.29, 4.13], [0.34, 1.44, 11.14], [7.47, 8.82, 6.61], [4.44, 1.4, 2.66], [7.87, 7.3, 9.15], [10.82, 5.63, 2.06], [3.15, 7.18, 6.58], [5.29, 8.44, 8.34], [2.4, 7.44, 9.5], [2.55, 10.98, 2.37], [3.6, 1.06, 0.25], [9.93, 7.74, 6.15], [7.0, 2.6, 8.59], [7.38, 6.68, 0.36], [1.35, 0.77, 8.51], [0.34, 6.85, 4.06], [3.03, 8.44, 2.19], [5.0, 10.5, 1.34], [5.96, 10.46, 3.84], [4.32, 3.82, 3.52], [9.36, 3.61, 3.74], [0.63, 9.53, 2.91], [4.8, 1.76, 5.24], [7.28, 0.05, 1.68], [7.05, 8.76, 2.13], [9.88, 10.73, 1.44], [4.81, 6.2, 10.95], [0.37, 9.13, 9.49], [8.45, 8.82, 4.22], [0.51, 8.09, 0.55], [8.97, 1.9, 0.97], [2.82, 0.4, 6.36], [1.48, 4.54, 10.78], [0.56, 10.42, 6.68], [8.87, 0.94, 3.42], [9.07, 1.91, 5.77], [0.08, 3.77, 8.73], [6.67, 0.69, 10.23], [2.15, 5.54, 2.4], [6.82, 9.12, 10.75], [2.64, 9.31, 4.67], [6.04, 7.52, 4.27], [0.76, 2.95, 6.34], [2.61, 9.74, 8.09], [5.67, 5.6, 2.08], [11.21, 1.77, 4.22], [8.36, 6.56, 3.13], [4.69, 3.34, 9.8], [2.5, 4.19, 7.95], [7.93, 0.24, 7.85], [6.26, 4.86, 4.76]], "Si": [[1.0, 4.22, 7.41], [6.06, 5.71, 0.45], [7.83, 7.88, 10.66], [6.53, 5.03, 6.36], [4.34, 0.84, 6.53], [2.01, 8.99, 9.46], [2.23, 9.45, 3.12], [3.97, 2.32, 3.93], [0.98, 2.83, 4.71], [5.43, 2.97, 8.43], [6.32, 10.21, 2.3], [5.8, 4.45, 3.26], [0.74, 5.58, 3.09], [1.83, 11.03, 7.42], [0.0, 4.71, 10.14], [7.7, 1.21, 9.1], [8.89, 8.91, 5.82], [3.83, 0.26, 1.64], [9.61, 2.13, 4.27], [8.84, 0.5, 1.84], [7.34, 7.8, 3.46]]}}, "density": {"method": "The volume that VASP's r²SCAN+rVV10 gave after the learned potential's quench.", "known_error": "It was 4% from the measured density (root mean square) in 45 oxide glasses and dense films.", "g_per_cm3": 4.01}, "thermal_conductivity": {"method": "Calculated by the harmonic theory of Allen and Feldman, in r²SCAN+rVV10 without spin, by our plane-wave PAW DFT code. That relaxed the cell's atoms again at its volume, to 0.003 eV/Å, and found its force constants by perturbation theory, at 500 eV and Γ. They were interpolated to 4×4×4 wavevectors, with the long-ranged forces of the Born charges. A mode's diffusivity sums its couplings to the others by the heat flux, and we gave that sum's delta function a Gaussian's standard deviation of 1.2 meV, which is four spacings of the lower half of the modes. The modes have Bose–Einstein statistics, and the structure is frozen at every temperature. Anharmonicity, the long free paths of sound waves, any electrons' heat and a film's interfaces are left out.", "known_error": "It usually reads low, and it failed its check on films. For about 55 bulk oxide glasses at room temperature, it gave a median 0.8 of the measured value, and 0.65 to 1.1 for eight in ten. About a quarter of those were measured as diffusivities, which we multiplied by our own heat capacities. For 19 oxide and nitride films the median was 0.8 too, but that range was 0.5 to 1.6, and it predicted the changes between one laboratory's films no better than assuming none. In–Zn and In–Ga–Zn oxides read 0.45 to 0.75, and no oxide of Hf or Zr could be checked. Other temperatures are nearly unchecked, and the cold values can be much lower still, as Si₃N₄'s was at 100 K.", "at_300_k_w_per_m_k": 0.654, "along_x_y_and_z_at_300_k_w_per_m_k": [0.67, 0.659, 0.633], "by_temperature_w_per_m_k": {"100 K": 0.35, "150 K": 0.469, "200 K": 0.551, "250 K": 0.61, "300 K": 0.654, "400 K": 0.713, "500 K": 0.749, "600 K": 0.773}}, "dielectric_response": {"method": "Perturbation theory in r²SCAN+rVV10 by our DFT code, on a shifted 2×2×2 mesh, with the ions' part from the harmonic modes at Γ. One soft mode can dominate that part in a cell.", "known_error": "These weren't themselves checked against measurements. In 356 oxide cells both constants were a median 2% above those of a method in VASP, whose static constant erred by about 25% against measured oxides. That one was 1.6 to 1.8 times too high for five of nine films with much La or Zr, and only 0.4 to 0.6 of the four highest measured constants, those of Nb₂O₅, SrTa₂O₆, LaLuO₃ and a bismuth borate.", "electronic_dielectric_constant": 2.96, "static_dielectric_constant": 9.91, "mean_born_charges_e": {"Al": 2.66, "La": 3.95, "O": -1.93, "Si": 3.23}}, "run_times": ["r²SCAN+rVV10 relaxation, perturbation theory with a field and Allen–Feldman sums in our DFT code (103 atoms): 532 s on 16 vCPUs (AMD EPYC)."]}